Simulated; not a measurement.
{"formula": "Na3NbO4", "space_group": "C2/m", "property": "electronic permittivity and Born charges", "method": {"name": "HSE06 perturbation theory, with the ions held, on the structure from r²SCAN", "program": "dft", "known_error": "In our tests of HSE06 on 19 crystals without moments, the electronic permittivity was typically 2% from the measured one, and at worst 35% too low."}, "notes": ["The indices and the reflectance, at normal incidence, hold well below the gap and above the vibrations, and the polarisability is by Clausius and Mossotti's relation. A single permittivity is a mean over directions, and the single index and the reflectance follow from the mean electronic permittivity. The principal indices are listed lowest first, and the birefringence is their spread.", "Tensors have x along a and y in the plane of a and b, and a Born tensor is that of the atom at its site's listed position, with a row for each direction of the field. An element's sites are numbered in the structure's order.", "The structure's stability wasn't tested in HSE06.", "The remaining notes are on the crystal's structure and ground state.", "In a wide-gap oxide of Ti, V, Nb, Ta, Mo or W, the gap in r²SCAN is typically 0 to 15% below the measured edge of absorption, by our tests."], "structure": {"cell": {"a": 11.077, "b": 12.959, "c": 5.717, "beta": 109.3}, "sites": [["Na", "2a", 0, 0, 0], ["Na", "2b", 0, 0.5, 0], ["Na", "4f", 0.25, 0.25, 0.5], ["Na", "4g", 0, 0.2408, 0], ["Na", "4h", 0, 0.124, 0.5], ["Na", "8j", 0.2456, 0.3734, 0.0203], ["Nb", "4h", 0, 0.3662, 0.5], ["Nb", "4i", 0.2388, 0, 0.47], ["O", "4i", 0.1546, 0, 0.7074], ["O", "4i", 0.3872, 0, 0.3016], ["O", "8j", 0.1042, 0.271, 0.7258], ["O", "8j", 0.1202, 0.3881, 0.3092], ["O", "8j", 0.1455, 0.1082, 0.2682]], "relaxed_in": "r²SCAN", "starting_structure": "a measured one from the Crystallography Open Database"}, "values": {"electronic_permittivity": 3.08, "refractive_index": 1.76, "principal_refractive_indices": [1.699, 1.768, 1.797], "birefringence": 0.098, "reflectance_below_the_gap": 0.075, "electronic_polarisability_Å3_per_formula_unit": 9.47, "electronic_permittivity_tensor": [[3.23, 0, 0.02], [0, 3.13, 0], [0.02, 0, 2.89]], "born_charges_e": [{"site": "Na1", "mean": 1.13, "tensor": [[1.38, 0, 0.12], [0, 0.67, 0], [0.02, 0, 1.34]]}, {"site": "Na2", "mean": 1.0, "tensor": [[0.75, 0, -0.23], [0, 0.75, 0], [-0.02, 0, 1.49]]}, {"site": "Na3", "mean": 0.99, "tensor": [[1.08, -0.34, -0.06], [-0.25, 1.29, 0.19], [0, 0.05, 0.6]]}, {"site": "Na4", "mean": 1.21, "tensor": [[0.92, 0, 0.08], [0, 1.3, 0], [-0.02, 0, 1.4]]}, {"site": "Na5", "mean": 1.03, "tensor": [[1.28, 0, 0.01], [0, 1.21, 0], [-0.06, 0, 0.59]]}, {"site": "Na6", "mean": 1.14, "tensor": [[0.99, -0.18, -0.03], [-0.08, 1.0, -0.19], [0.01, -0.01, 1.44]]}, {"site": "Nb1", "mean": 4.77, "tensor": [[5.46, 0, -0.2], [0, 5.07, 0], [0.2, 0, 3.77]]}, {"site": "Nb2", "mean": 4.8, "tensor": [[5.52, 0, 0.45], [0, 4.92, 0], [0.02, 0, 3.97]]}, {"site": "O1", "mean": -1.94, "tensor": [[-2.56, 0, 1.0], [0, -1.17, 0], [1.01, 0, -2.1]]}, {"site": "O2", "mean": -2.17, "tensor": [[-2.56, 0, 0.07], [0, -2.34, 0], [-0.04, 0, -1.61]]}, {"site": "O3", "mean": -1.95, "tensor": [[-1.57, 0.64, -0.49], [0.57, -2.33, 1.01], [-0.46, 0.82, -1.96]]}, {"site": "O4", "mean": -2.11, "tensor": [[-2.85, -0.58, 0.43], [-0.66, -1.77, -0.25], [0.28, -0.28, -1.71]]}, {"site": "O5", "mean": -1.95, "tensor": [[-1.69, 0.68, -0.56], [0.6, -2.39, 0.85], [-0.38, 0.73, -1.78]]}]}, "ground_state": {"method": "r²SCAN", "program": "dft", "energy_above_hull_meV_per_atom": 0, "magnetic_order": "none"}, "run_times": {"this_property": ["HSE06 single point (32 atoms, 12 k-points): 35 s on 16 vCPUs (Intel Xeon).", "HSE06 DFPT permittivity and Born charges with their ground state (32 atoms, 12 k-points, further k-points of its own for the field's response): 4.7 min on 16 vCPUs (Intel Xeon).", "Together these used 84 vCPU-minutes."]}}